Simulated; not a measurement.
{"title": "The residual resistivity of Al3Ti (D022) with vacancies on sites of Al, 3.1 for each 100 of all its sites, which is 4% of its Al sites", "composition, at.%": {"Ti": 25.8, "Al": 74.2}, "the perfect crystal": "Al3Ti (D022), I4/mmm (139)", "series": ["The residual resistivity of Al3Ti (D022) with vacancies on sites of Al", "The residual resistivity of Al3Ti (D022) with defects, about 3 for each 100 of all the crystal's sites", "The residual resistivity of aluminides with vacancies on sites of Al, about 3 for each 100 of all the crystal's sites"], "method": "The Kubo–Greenwood formula, summed by our own script on the levels and velocities of plane-wave PAW DFT in VASP 6.6.1, in r²SCAN, PBEsol and LDA, all on structures that PBEsol relaxed at 400 eV on 2×2×2 k-points. Each method has one self-consistent run on each cell, on 8 other inequivalent k-points, at 400 eV, with a Gaussian smearing of 0.1 eV and the PBE PAW datasets Al and Ti_pv. The runs have no spin, and no moments were tried. A periodic cell conducts perfectly by itself, so each one's conductivity, as a mean over directions, was summed with an added scattering rate η of 0.1 to 0.5 eV (a Lorentzian's half width), and fitted to 1/(ρ + aη) + cη. The result is the cells' mean ρ, and the extrapolation is our own. The atoms are at rest, so it leaves out phonons, as well as grain boundaries, surfaces, spin–orbit coupling and localisation beyond the cell.", "structures found by": "Three supercells of different shapes each had 48 Ti and 144 Al sites. In each, 6 random Al atoms were taken out. Each cell was shaken and relaxed on the learned potential PET-MAD, and PBEsol then relaxed its atoms and its cell. The disorder is frozen in, and wasn't annealed. We didn't calculate whether the crystal would hold so much, or would hold it in this form, so a real film may instead have other defects, clusters or a second phase.", "our tests": "We compared about 680 of our results with about 3 defects for each 100 sites, in PBEsol, with the dilute limit by another method and program, which they needn't match exactly. In hosts with ample carriers, about 530 defects with no spin gave a median of 0.99 times that limit, with four fifths between 0.78 and 1.22 times, and all between 0.3 and 2.5. Another 70 weak scatterers, whose limit is under 5 µΩ·cm, gave 0.8 to 2.3 times, and 34 that were run with spin 0.2 to 1.9. In semimetals and other hosts with few carriers, 46 gave 0.1 to 3.3 times. That leaves out the cases that we call unresolved and ten whose guests lay in another place, and no larger amount was compared. The functionals share these errors, so their spread is no bound on them.", "lab check": "This method narrowly passed its lab check on crystals. r²SCAN (or PBEsol, for three with moments) was off by a factor of 1.32 on average, where our limit for passing is 1.35, against the measured residual resistivities of 21 crystals with 2 to 26% of vacancies or solutes. It gave 0.6 to 1.3 times the measured value, but 3.5 times for one nitride whose perfect crystal is unstable. It put in the right order all ten pairs that differ only in amount, and whose measured values differ by over 20%. None had interstitials or exchanged atoms, and none was of NiAl, TiN, Ru, Mo, Rh or Ir.", "results": {"r²SCAN": {"the residual resistivity, in µΩ·cm": 68.6, "the same from each cell alone, µΩ·cm": [74.7, 70.2, 61.0], "the same from η of 0.2 to 0.6 eV, µΩ·cm": 73.4, "the same for the perfect crystal, which should give zero, µΩ·cm": 2.1, "states at the Fermi level, per eV and atom": 0.49, "the perfect crystal's states there": 0.4}, "PBEsol": {"the residual resistivity, in µΩ·cm": 67.1, "the same from each cell alone, µΩ·cm": [75.4, 67.1, 58.7], "the same from η of 0.2 to 0.6 eV, µΩ·cm": 72.1, "the same for the perfect crystal, which should give zero, µΩ·cm": 2.6, "states at the Fermi level, per eV and atom": 0.54, "the perfect crystal's states there": 0.42}, "LDA": {"the residual resistivity, in µΩ·cm": 67.9, "the same from each cell alone, µΩ·cm": [76.7, 67.8, 59.1], "the same from η of 0.2 to 0.6 eV, µΩ·cm": 72.9, "the same for the perfect crystal, which should give zero, µΩ·cm": 2.7, "states at the Fermi level, per eV and atom": 0.55, "the perfect crystal's states there": 0.43}}, "the methods' range, as % of their mean": 2, "the resistivity over the number of defects for each 100 of all the sites, µΩ·cm": {"r²SCAN": 22, "PBEsol": 21, "LDA": 22}, "each element's rough share of the states at the Fermi level within the atoms' spheres, in r²SCAN, %": {"Ti": 87, "Al": 13}, "the relaxed cells, in PBEsol": {"density, g/cm³": 3.36, "the perfect crystal's density, g/cm³": 3.43, "swelling over the perfect crystal with as many sites, % by volume (unsure by 0.5 points or more)": -0.6, "the largest principal strain of any cell against the perfect crystal, at equal volumes, % (unsure by up to 2 points)": 0.1, "rms move of the atoms from their sites, Å": 0.03, "shortest and typical distance from an atom of the first element to the nearest of the second, Å": {"Ti–Ti": [3.75, 3.79], "Ti–Al": [2.66, 2.69], "Al–Al": [2.67, 2.69]}}, "the first cell": {"vectors, Å": [[-7.625, 7.638, -8.513], [3.813, 11.454, 8.509], [11.439, 3.821, -8.512]], "atoms, Å": [["Al", 3.78, 11.46, -12.83], ["Al", 11.4, 5.7, -6.4], ["Al", -5.73, 7.65, -6.4], ["Al", -1.91, 9.56, -8.52], ["Al", 5.74, 3.84, -2.15], ["Al", 0.0, 9.54, -10.66], ["Al", -3.82, 7.64, -4.26], ["Al", -3.81, 9.55, -6.39], ["Al", -1.91, 7.64, -6.39], ["Al", 9.53, 9.54, -8.52], ["Al", -1.92, 7.62, -2.13], ["Al", -0.02, 5.71, -2.14], ["Al", 0.0, 7.62, -4.28], ["Al", 0.0, 9.54, -6.39], ["Al", 1.91, 7.6, -6.42], ["Al", 1.9, 9.52, -8.52], ["Al", 1.91, 11.44, -10.67], ["Al", 3.83, 9.52, -10.65], ["Al", 11.45, 7.65, -4.27], ["Al", 11.45, 9.55, -6.39], ["Al", 1.91, 3.82, 2.12], ["Al", 1.9, 5.73, -0.01], ["Al", 1.89, 7.63, -2.14], ["Al", 3.83, 5.74, -2.14], ["Al", 3.81, 7.64, -4.28], ["Al", 3.8, 9.54, -6.4], ["Al", 5.73, 7.65, -6.39], ["Al", 5.72, 9.53, -8.57], ["Al", 5.71, 11.45, -10.66], ["Al", 7.59, 9.53, -10.64], ["Al", -3.82, 11.45, -4.26], ["Al", 3.85, 5.76, 2.12], ["Al", -1.9, 11.47, -6.38], ["Al", -1.9, 13.4, -8.47], ["Al", 5.73, 7.65, -2.12], ["Al", 7.64, 5.75, -2.14], ["Al", 7.63, 7.67, -4.26], ["Al", 7.63, 9.55, -6.39], ["Al", 9.53, 7.64, -6.39], ["Al", 1.91, 13.36, -8.52], ["Al", 9.55, 7.66, -2.13], ["Al", 3.81, 13.36, -10.66], ["Al", 9.53, 13.36, -8.51], ["Al", -1.91, 11.44, -2.12], ["Al", -0.01, 9.54, -2.13], ["Al", 0.0, 11.45, -4.27], ["Al", -0.04, 13.41, -6.39], ["Al", 1.89, 11.47, -6.39], ["Al", 11.45, 11.47, -4.25], ["Al", 0.01, 9.56, 2.14], ["Al", 1.92, 7.64, 2.12], ["Al", 1.9, 9.55, 0.0], ["Al", 1.9, 11.45, -2.13], ["Al", 3.81, 9.54, -2.12], ["Al", 3.8, 11.45, -4.26], ["Al", 3.81, 13.36, -6.39], ["Al", 5.71, 11.45, -6.39], ["Al", 5.71, 13.36, -8.52], ["Al", 5.72, 15.28, -10.64], ["Al", 7.62, 13.36, -10.64], ["Al", 5.72, 17.19, -8.51], ["Al", 5.74, 19.11, -10.64], ["Al", -3.81, 13.36, -2.13], ["Al", 3.84, 7.64, 4.2], ["Al", 3.86, 9.51, 2.13], ["Al", 5.72, 9.53, 0.06], ["Al", 5.72, 11.45, -2.12], ["Al", 7.63, 9.56, -2.12], ["Al", 7.63, 11.46, -4.25], ["Al", 7.62, 13.36, -6.38], ["Al", 9.54, 11.46, -6.39], ["Al", -0.03, 15.27, -4.31], ["Al", -0.04, 17.15, -6.38], ["Al", 1.9, 15.27, -6.39], ["Al", 1.92, 17.2, -8.51], ["Al", 9.54, 11.47, -2.12], ["Al", 3.83, 17.2, -10.64], ["Al", -1.91, 13.36, 0.01], ["Al", -1.91, 15.28, -2.13], ["Al", -0.01, 13.36, -2.14], ["Al", 11.44, 15.29, -4.19], ["Al", -0.01, 13.35, 2.14], ["Al", 1.92, 11.45, 2.14], ["Al", 1.89, 13.35, 0.0], ["Al", 1.89, 15.27, -2.13], ["Al", 3.81, 13.36, -2.13], ["Al", 3.81, 15.27, -4.24], ["Al", 3.82, 17.18, -6.38], ["Al", 5.71, 15.27, -6.39], ["Al", 5.73, 21.03, -8.45], ["Al", 13.32, 15.32, -2.11], ["Al", 3.82, 9.57, 6.38], ["Al", 3.82, 11.47, 4.25], ["Al", 3.83, 13.37, 2.12], ["Al", 5.74, 11.46, 2.13], ["Al", 5.72, 13.39, 0.0], ["Al", 5.72, 15.29, -2.11], ["Al", 7.63, 13.37, -2.12], ["Al", 7.62, 15.27, -4.24], ["Al", 7.62, 17.18, -6.37], ["Al", 9.53, 15.27, -6.38], ["Al", -1.9, 17.18, 0.0], ["Al", 5.74, 11.47, 6.38], ["Al", -0.01, 17.18, -2.14], ["Al", 0.01, 19.1, -4.26], ["Al", 7.67, 13.39, 2.12], ["Al", 1.9, 19.08, -6.38], ["Al", 9.53, 13.36, 0.06], ["Al", 9.56, 15.28, -2.12], ["Al", 11.45, 13.38, -2.09], ["Al", 3.82, 19.07, -4.24], ["Al", 3.81, 20.99, -6.39], ["Al", 5.73, 19.09, -6.36], ["Al", 7.61, 7.63, -12.7], ["Al", -3.83, 5.72, -6.37], ["Al", 1.89, 15.26, 2.14], ["Al", 1.93, 17.17, 0.0], ["Al", 1.9, 19.08, -2.13], ["Al", 3.82, 17.17, -2.09], ["Al", 9.53, 5.72, -8.5], ["Al", -1.93, 3.78, -2.12], ["Al", 0.0, 1.91, -2.13], ["Al", 0.01, 3.82, -4.27], ["Al", 0.01, 5.72, -6.41], ["Al", 5.74, 15.3, 2.08], ["Al", 1.9, 7.61, -10.6], ["Al", 7.63, 17.2, -2.1], ["Al", 7.65, 19.08, -4.18], ["Al", 7.59, 21.04, -6.38], ["Al", 9.51, 19.1, -6.37], ["Al", 1.92, 1.92, -0.01], ["Al", 1.92, 3.83, -2.15], ["Al", 3.84, 1.93, -2.15], ["Al", 3.85, 3.83, -4.34], ["Al", 3.86, 5.71, -6.42], ["Al", 5.69, 5.73, -8.51], ["Al", 7.64, 3.82, -4.37], ["Al", 7.63, 5.74, -6.39], ["Ti", -7.6, 7.65, -8.52], ["Ti", 1.93, 21.0, -4.28], ["Ti", -3.8, 7.64, -8.52], ["Ti", -1.91, 5.72, -4.26], ["Ti", -0.02, 7.65, -8.51], ["Ti", 1.9, 9.51, -12.77], ["Ti", 0.0, 3.82, -0.01], ["Ti", 1.92, 5.73, -4.27], ["Ti", 3.82, 7.64, -8.52], ["Ti", 5.71, 9.56, -12.76], ["Ti", 3.82, 3.84, -0.01], ["Ti", 5.75, 5.76, -4.28], ["Ti", 7.62, 7.63, -8.55], ["Ti", 9.52, 5.76, -4.28], ["Ti", -1.91, 9.55, -4.26], ["Ti", 0.0, 11.45, -8.53], ["Ti", 0.0, 7.64, 0.0], ["Ti", 1.9, 9.54, -4.26], ["Ti", 3.81, 11.43, -8.52], ["Ti", 5.71, 13.36, -12.78], ["Ti", 1.92, 5.74, 4.25], ["Ti", 3.79, 7.64, -0.01], ["Ti", 5.72, 9.55, -4.26], ["Ti", 7.62, 11.45, -8.51], ["Ti", 0.03, 15.28, -8.52], ["Ti", 9.54, 9.56, -4.26], ["Ti", -1.91, 13.34, -4.25], ["Ti", -0.01, 11.45, 0.0], ["Ti", 1.9, 13.37, -4.26], ["Ti", 3.81, 15.27, -8.52], ["Ti", 1.91, 9.56, 4.27], ["Ti", 3.82, 11.46, 0.0], ["Ti", 5.71, 13.36, -4.26], ["Ti", 7.62, 15.27, -8.51], ["Ti", 5.72, 9.56, 4.26], ["Ti", 7.61, 11.46, 0.0], ["Ti", 9.54, 13.37, -4.25], ["Ti", 3.83, 19.1, -8.51], ["Ti", 0.0, 15.27, 0.01], ["Ti", 1.9, 17.17, -4.25], ["Ti", 1.91, 13.37, 4.27], ["Ti", 3.8, 15.25, 0.0], ["Ti", 5.72, 17.17, -4.25], ["Ti", 7.63, 19.1, -8.51], ["Ti", 5.73, 13.38, 4.25], ["Ti", 7.63, 15.27, -0.01], ["Ti", 9.53, 17.16, -4.22], ["Ti", 11.41, 15.26, 0.05]]}, "run_times": ["relaxations with the learned potential PET-MAD, and not DFT, 4 runs (186 to 192 atoms): 24 to 29 s each on 4 vCPUs (AMD EPYC, Intel Xeon).", "PBEsol relaxation, in VASP, 4 runs (186 to 192 atoms): 343 to 1,027 s each on 32 vCPUs (AMD EPYC, Intel Xeon).", "r²SCAN single point with optical matrix elements, in VASP, 6 runs (186 to 192 atoms): 886 to 3,692 s each on 32 vCPUs (AMD EPYC, Intel Xeon).", "PBEsol single point with optical matrix elements, in VASP, 6 runs (186 to 192 atoms): 822 to 1,230 s each on 32 vCPUs (AMD EPYC, Intel Xeon).", "LDA single point with optical matrix elements, in VASP, 6 runs (186 to 192 atoms): 709 to 1,782 s each on 32 vCPUs (AMD EPYC, Intel Xeon)."]}